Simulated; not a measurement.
{"formula": "Ge2SeS", "space_group": "P2_1/m", "property": "point defect", "of": {"defect": "Ge vacancy", "site": ["Ge", "2e", 0.1103, 0.25, 0.3669]}, "method": {"name": "r²SCAN+rVV10 supercell at one k-point, searched from several starting structures in PBEsol, corrected for its size, and set against HSE06's band edges", "program": "VASP 6.6.1, with our DFT code for the band edges and the permittivity, and pydefect 0.10.1 for the correction", "known_error": "This sort of defect wasn't checked systematically, but donors' levels deeper than 0.1 eV were 0.4 eV from measured ones on average, and anion vacancies' 0.6 eV; formation energies were 0.5 eV off for Schottky and Frenkel pairs, nearly all in halides, and a like calculation of neutral oxygen vacancies was 0.8 eV off."}, "notes": ["Charges from +2 to −2 were calculated, in a supercell of 48 atoms whose images lie 9.7 Å apart. There, at one mean-value k-point, away from Γ, VASP relaxed 25 defect structures with PBEsol, and then, with r²SCAN+rVV10, the best at each charge that the defect held. A relaxation stops, often at its first step in the second functional, once it is predicted to gain under 4 meV more in the first or 8 meV in the second, and that gain is counted. One that runs out of steps may have up to 50 meV left. The size correction (after Kumagai and Oba) uses a static permittivity of 17 to 22 by axis. Of two sites it is on the one that is lowest at a charge of −2, by 0.07 eV in PBEsol. Its other charges were started only there, and on another site its levels may differ.", "The remaining notes are on the crystal's structure and ground state.", "The gap in r²SCAN+rVV10 is typically 20 to 30% too narrow, by our tests."], "caution": "Some of these results are doubtful; see the notes after them.", "structure": {"cell": {"a": 4.499, "b": 3.708, "c": 10.725, "beta": 90.54}, "sites": [["Ge", "2e", 0.1103, 0.25, 0.3669], ["Ge", "2e", 0.3631, 0.25, 0.8847], ["Se", "2e", 0.5082, 0.25, 0.6536], ["S", "2e", 0.9856, 0.25, 0.1462]], "relaxed_in": "r²SCAN+rVV10", "starting_structure": "an ordered model of a disordered alloy, made by putting other elements into a structure from the Materials Project or the Crystallography Open Database and relaxing it with the learned potential PET-OMat"}, "values": {"host_band_gap_eV": 1.54, "stable_charges": [0, -1, -2], "transition_levels": [{"charges": "0/-1", "above_valence_band_eV": 0.15, "below_conduction_band_eV": 1.39}, {"charges": "-1/-2", "above_valence_band_eV": 0.22, "below_conduction_band_eV": 1.32}], "formation_energy_with_fermi_level_at_valence_band_top_eV": {"+2": 1.66, "0": 1.47, "-1": 1.61, "-2": 1.84}, "formation_energy_with_fermi_level_in_mid_gap_eV": 0.29, "growth_for_these_energies": {"favours_the_defect": "most", "chemical_potentials_from_elements_at_0_K_eV": {"Ge": 0.0}, "in_equilibrium_with": ["the phases into which the crystal would decompose, in its place", "elemental Ge"]}, "unpaired_electrons": {"0": 0, "-1": 1, "-2": 0}}, "ground_state": {"method": "r²SCAN+rVV10", "program": "our DFT code", "energy_above_hull_meV_per_atom": 30, "magnetic_order": "none"}, "repeats": [{"of": "the study of a defect", "report": ["With r²SCAN+rVV10, our DFT code recomputed the charge states that are stable or nearly so, on VASP's structures, with its own PAW files and elemental energies. The conditions of growth, the permittivity and HSE06's shift of the band edges weren't recomputed. Our DFT code's orbitals weren't examined, so VASP's runs decide which states count, and which of them move with a band edge. VASP's values are in brackets. Counting from the valence-band top, it has (0/−1) at 0.15 eV (0.15 eV); (−1/−2) at 0.23 eV (0.22 eV). The defect's formation energy in mid-gap is 0.34 eV (0.29 eV), and its emission peaks at 1.11 eV (1.12 eV). The band is 0.24 eV wide (0.24 eV) at 300 K, but that keeps the phonons' energy from VASP's forces. The light is that of the transition that was picked from VASP's levels, and its relaxation is 0.20 eV (0.20 eV).", "VASP finds no donor level, and the states that our DFT code repeated give none.", "The light's figures are only for information in both codes.", "The repeat doesn't remove any doubt that the notes give."], "run_times": {"this_calculation": ["Our DFT code, r²SCAN+rVV10 single point, 6 runs (1 k-point): from 20 s (47 atoms) to 45 s (47 atoms, spin-polarised, charged cell) on 4 vCPUs (AMD EPYC), summing to 2.6 min.", "pydefect, finite-size charge corrections, 4 runs: 2 to 3 s each on 4 vCPUs, summing to 11 s.", "Our DFT code, r²SCAN+rVV10 single point with band energies, 2 runs (8 atoms, 120 k-points): 9 s (bands at 4 k-points) and 14 s (bands at 26 k-points) on 4 vCPUs (AMD EPYC).", "Together these used 13 vCPU-minutes."]}}], "notes_on_the_results": {"notes": ["Aligned by the mean electrostatic potential, HSE06's valence-band top lies 0.16 eV below r²SCAN+rVV10's, and its conduction-band bottom 0.19 eV above r²SCAN+rVV10's, whose gap is 1.20 eV with the supercell's settings. Unless it is said below, a deep level stays put while those edges move, so its depth changes by that edge's shift.", "No positive state was found to be stable in the gap (though the crossing (+2/0) lies only 0.10 eV inside the valence band). At a charge of −1 the hole has a wide orbital made of the band's own states, so that hole's energy is counted from the valence-band top, and moves with it from r²SCAN to HSE06.", "At a charge of −2, its nearest S (at first 2.43 Å away) moves about 0.1 Å outwards, and its 2 nearest Se (at first 2.54 Å away) move about 0.05 Å inwards. At a charge of −1, with one unpaired electron and 47% of the atoms' spin on one S and five Se, its nearest S (at first 2.43 Å away) moves about 0.15 Å inwards, and its 2 nearest Se (at first 2.54 Å away) move by under 0.05 Å on average. At a charge of 0, its nearest S (at first 2.43 Å away) moves about 0.2 Å inwards, and its 2 nearest Se (at first 2.54 Å away) move by up to 0.2 Å outwards and 0.6 Å inwards, and one S and one Se have formed a bond of 2.31 Å.", "At a charge of +2 it or the atoms near it can rearrange, but the best such structure that was found misses being stable by 0.19 eV where it comes nearest: one Se atom nearby moves 2.2 Å, into the empty site, and then has 1 S at 2.23 Å and 1 Se at 2.36 Å.", "These energies put the crystal 30 meV per atom above its competing phases of other formulas, so it is taken as level with them, which narrows the chemical potentials' range or fixes them.", "The following capture's numbers are only for information, and aren't settled, since a carrier has a wide orbital, which so small a cell confines. At a charge of −1 the defect can capture an electron from the conduction-band bottom, which frees 1.32 eV. The atoms then move, by 8.3 amu^½ Å in mass-weighted distance, and give 0.20 eV to phonons, so the emission peaks at 1.12 eV. Of that relaxation, 0.10 eV is the correction for the cell's size, mostly for the ions' polarisation beyond it. The motion and its forces are only those within the cell. By the forces that set off that motion, the phonons' mean energy is 18 meV, and so the Huang–Rhys factor is 11. That makes the band 0.14 eV wide at half its height in the cold, and 0.24 eV at 300 K. The two states' parabolas cross 1.6 eV up, which is the classical barrier to capture without light. Any error in HSE06's gap passes into these energies.", "At a charge of +2, 0 and −1 at least one starting structure didn't settle, or rearranged the whole cell, and is left out. At a charge of 0 or above, the vacancy's holes can bond the anions around it in many ways. So further starting structures brought those anions together, or moved one towards the empty site. The most promising new structures, if any, were also relaxed in r²SCAN+rVV10, and count where it finds them clearly lower. A still lower one isn't ruled out.", "With the Fermi level less than 0.62 eV below the conduction-band bottom its energy is below zero, so it would form until it had pushed the Fermi level back.", "The charge −1 is stable by only 0.04 eV, which is within this method's error, so it may not be stable at all. Only the nearest neighbours are listed, so longer bonds may be left out."]}, "run_times": {"this_property": ["Our DFT code, r²SCAN single point, 2 runs (8 atoms): 7 s (60 k-points) and 12 s (200 k-points) on 4 vCPUs (AMD EPYC).", "Our DFT code, r²SCAN single point with band energies, 3 runs (8 atoms): from 6 s (60 k-points, bands at 24 k-points) to 16 s (60 k-points, bands at 110 k-points) on 4 vCPUs (AMD EPYC), summing to 33 s.", "Our DFT code, HSE06 single point with band energies (8 atoms, 96 k-points, bands at 4 k-points): 1.8 min on 16 vCPUs (AMD EPYC).", "Our DFT code, r²SCAN DFPT Γ-point phonons, permittivity and Born charges with their ground state (8 atoms, 120 k-points, 360-point k-mesh for the density and further k-points of its own for the field's response): 2.0 min on 16 vCPUs (AMD EPYC).", "pydefect, finite-size charge corrections, 22 runs: 2 to 3 s each on 4 vCPUs, summing to 50 s.", "Its runs, timed or not, include those on the perfect crystal, and any on an element, but not those behind its hull of competing phases."]}}